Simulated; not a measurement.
{"formula": "Sr3Pd2Zn2P4", "space_group": "P-3m1", "property": "orbital make-up of the electronic states", "method": {"name": "r²SCAN, with Löwdin's projections of the states", "program": "our DFT code", "known_error": "In our tests on 61 crystals, our DFT code and VASP agreed within 0.05 eV on a centre and 1 point on a share nine times in ten, but another choice of orbitals often changes a share by 10 to 60% of itself, and typically moves a centre by 0.1 eV, or by 0.3 for an early metal's d and 0.7 for a metal's p."}, "notes": ["Our DFT code projects the states on free atoms' orbitals, made orthogonal by Löwdin's method, and our own script averages over energy, so counts and shares are approximate.", "A shell's centre is the mean energy of the middle 80% of its filled states, over all its element's atoms, and its marks are the means around their 10% and 90% points. Its count includes its share of the bonds, so a formally empty shell has one too.", "In our tests against measurement (in arXiv:1505.05245 and arXiv:2007.11150), r²SCAN put the d states of Zn and Cd 1.6 to 3.2 eV too high.", "Energies are from the Fermi level, and states are counted down to −12 eV, or −17 for Zn 3d and P 3p. A shell may have gaps between its marks, so its centre is a mean and needn't be a level. Weight in a distant band can pull a mark far out, and the centre too.", "Densities of states are of both spins, and are converged to about 5%, except beside narrow peaks and in dips. Those at the Fermi level are averaged over about 0.1 eV, so beside a steep edge they take in its tail.", "The rest of the states lies in shells that aren't named, such as most elements' outer s, or in no orbital, as between the atoms. Most metals' empty p shells aren't projected on, so their neighbours' counts and shares take in part of that weight.", "The empty d shell of Sr is projected on for the shares, and not for the counts.", "The d shell of Sr is wide enough to take in part of the neighbours' states, so its weight at the Fermi level can be too high."], "values": {"filled_shells": {"Pd 4d": {"electrons_per_atom": 9.4, "centre_eV": -3.08, "lower_mark_eV": -4.7, "upper_mark_eV": -1.2}, "Zn 3d": {"electrons_per_atom": 10.0, "centre_eV": -7.04, "lower_mark_eV": -7.3, "upper_mark_eV": -6.7}, "P 3p": {"electrons_per_atom": 4.5, "centre_eV": -2.56, "lower_mark_eV": -4.9, "upper_mark_eV": -0.5}}, "states_at_the_fermi_level_per_eV_per_atom": 0.22, "mean_states_per_eV_per_atom_in_ranges_from_the_fermi_level": {"−1.5 to 0 eV": 0.62, "−0.3 to 0 eV": 0.51, "0 to 0.3 eV": 0.14, "0 to 1.5 eV": 0.11}, "shares_at_the_fermi_level_percent": {"P 3p": 46, "Pd 4d": 32, "Sr 4d": 16, "the rest": 6}, "states_at_the_fermi_level_per_eV_per_atom_of_its_element": {"Sr 4d": 0.13, "Pd 4d": 0.38, "Zn 3d": 0.001, "P 3p": 0.28}}, "structure": {"cell": {"a": 4.114, "c": 16.04}, "sites": [["Sr", "1a", 0, 0, 0], ["Sr", "2c", 0, 0, 0.2791], ["Pd", "2d", "1/3", "2/3", 0.139], ["Zn", "2d", "1/3", "2/3", 0.557], ["P", "2d", "1/3", "2/3", 0.4012], ["P", "2d", "1/3", "2/3", 0.8592]], "relaxed_in": "r²SCAN", "starting_structure": "a calculated one, made by putting other elements into a structure from the Materials Project or the Crystallography Open Database and relaxing it with the learned potential PET-OMat"}, "ground_state": {"method": "r²SCAN", "program": "our DFT code", "energy_above_hull_meV_per_atom": 1, "magnetic_order": "none"}, "notes_on_the_results": {"notes": ["Within 1.5 eV of the Fermi level the density of states, per eV and atom and averaged over about 0.1 eV, is highest (0.77) at −1.20 eV. Within 1.5 eV of the Fermi level it is lowest (0.081) at +1.20 eV."]}, "run_times": {"this_property": ["Our DFT code, r²SCAN single point with density of states, 2 runs (11 atoms, 300 k-points, 1,296-point k-mesh for the density of states): 10 to 22 s each on 16 vCPUs.", "Of these, the runs added for the analysis of the shells (methods run: r²SCAN) used 2.7 vCPU-minutes.", "Of these, the runs added for the analysis of the Fermi level (methods run: r²SCAN) used 5.9 vCPU-minutes.", "A calculation may also rest on runs that weren't added for it."]}}